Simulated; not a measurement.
{"formula": "LaMnF5", "space_group": "C2/c", "property": "altermagnetism and spin splitting", "method": {"name": "r²SCAN+U (U = 1.7 eV on Mn)", "program": "dft", "known_error": "Its classing of a given order agreed with a second analysis for all 137 antiferromagnets in our tests, and r²SCAN overstated the largest splitting by 40% in the one metal that we set against photoemission (Yang et al., arXiv:2405.12575)."}, "notes": ["These values belong to the calculated collinear order, which may well not be the real one, and another order would have others.", "A mean splitting is over a k-mesh with points where symmetry allows no splitting, which in our tests made it typically 5% too low, and can hide most of a small one.", "The remaining notes are on the crystal's structure and ground state.", "In our tests on five chlorides and bromides, the gap in r²SCAN with a U was up to 1.5 eV too narrow. We have tested no fluoride, whose gap may be several eV too narrow.", "r²SCAN+U can choose the wrong magnetic order, or give one to a crystal that really has none."], "caution": "Some of these results are doubtful; see the notes after them.", "values": {"is_altermagnet": true, "largest_spin_moment_within_a_sphere_μB": 4.21, "wave_type": "d", "mean_splitting_in_the_top_1_eV_of_filled_states_eV": 0.005, "mean_splitting_in_the_bottom_1_eV_of_empty_states_eV": 0.002, "largest_splitting_in_those_filled_states_eV": 0.03, "is_clearly_below_other_sorts_of_order": false, "best_other_order_less_best_altermagnet_meV_per_magnetic_atom": -0.1}, "structure": {"cell": {"a": 9.526, "b": 6.965, "c": 8.054, "beta": 114.9}, "sites": [["La", "4e", 0, 0.4469, 0.25], ["Mn", "4a", 0, 0, 0], ["F", "4e", 0, 0.1003, 0.25], ["F", "8f", 0.0074, 0.3095, 0.9677], ["F", "8f", 0.2375, 0.0198, 0.6216]], "relaxed_in": "r²SCAN+U (U = 1.7 eV on Mn)", "starting_structure": "a guess, made by putting other elements into a known structure and scaling its cell"}, "ground_state": {"method": "r²SCAN+U", "program": "dft", "energy_above_hull_meV_per_atom": 102, "magnetic_order": "antiferromagnetic"}, "notes_on_the_results": {"notes": ["In the calculated order, spins are opposed in all of the Mn–Mn pairs at 4.03 Å. The real crystal's pattern can be another.", "It is an altermagnet, of d-wave type. No translation or inversion takes one spin's atoms to the other's, but a twofold rotation does. So the two spins' bands are split, with a sign that changes across two surfaces through Γ. Of the orders that were searched, the best that isn't an altermagnet lies within 0.5 meV per Mn of it, which is too close to rank. That compares the best order of each sort on the structure and k-points of the search's rougher runs, and so leaves out what each gains by relaxing. An order that alternates from cell to cell is no altermagnet. For each of the 5 distinct ways to double the cell, the one that is most like this order was also run, with no atom moved from this order's own relaxed structure. The lowest of those, which alternates across the (110) planes, lies within 0.5 meV per Mn of it, which is too close to rank. The energy that is given for the best other order counts the lowest of the doubled cells too.", "The splittings leave out spin–orbit coupling, and are between each band and the same band of the other spin at its k-point. The largest splitting found in the top 1 eV of the filled states is 0.030 eV, between −0.04 and −0.01 eV from the valence top, at the zone-boundary point k = (0.5, 0.5, 0). Bands are paired in order of energy, which understates a splitting where they cross. Here k is in the reciprocal axes of the conventional cell."]}, "run_times": {"this_property": ["r²SCAN+U single point, 6 runs (spin-polarised): from 14 s (14 atoms, 120 k-points) to 33 s (28 atoms, 60 k-points) on 16 vCPUs (AMD EPYC), summing to 2.2 min."]}}